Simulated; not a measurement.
{"formula": "Mo2SeS3", "space_group": "P3m1", "property": "point defect", "of": {"defect": "Se on Mo's site", "site": ["Mo", "1b", "1/3", "2/3", 0.4899]}, "method": {"name": "r²SCAN+rVV10 supercell at one k-point, searched from several starting structures in PBEsol, corrected for its size, and set against HSE06's band edges", "program": "VASP 6.6.1, with our DFT code for the band edges and the permittivity, and pydefect 0.10.1 for the correction", "known_error": "This sort of defect wasn't checked systematically, but donors' levels deeper than 0.1 eV were 0.4 eV from measured ones on average, and anion vacancies' 0.6 eV; formation energies were 0.5 eV off for Schottky and Frenkel pairs, nearly all in halides, and a like calculation of neutral oxygen vacancies was 0.8 eV off."}, "notes": ["Charges from +2 to −2 were calculated, in a supercell of 54 atoms whose images lie 9.6 Å apart. There, at one mean-value k-point, away from Γ, VASP relaxed 18 defect structures with PBEsol, and then, with r²SCAN+rVV10, the best at each charge that the defect held. A relaxation stops, often at its first step in the second functional, once it is predicted to gain under 4 meV more in the first or 8 meV in the second, and that gain is counted. One that runs out of steps may have up to 50 meV left. The size correction (after Kumagai and Oba) uses a static permittivity of 6.1 to 15.4 by axis. Of two sites it is on the one that is lowest at a charge of +2, by 0.11 eV in PBEsol. Its other charges were started only there, and on another site its levels may differ."], "caution": "Some of these results are doubtful; see the notes after them.", "values": {"host_band_gap_eV": 1.17, "stable_charges": [1, 0, -1], "transition_levels": [{"charges": "+1/0", "above_valence_band_eV": 0.11, "below_conduction_band_eV": 1.06}, {"charges": "0/-1", "above_valence_band_eV": 0.77, "below_conduction_band_eV": 0.4}], "formation_energy_with_fermi_level_at_valence_band_top_eV": {"+2": 4.39, "+1": 3.77, "0": 3.88, "-1": 4.65, "-2": 5.95}, "formation_energy_with_fermi_level_in_mid_gap_eV": 3.88, "growth_for_these_energies": {"favours_the_defect": "most", "chemical_potentials_from_elements_at_0_K_eV": {"Se": 0.0, "Mo": -2.27}, "in_equilibrium_with": ["the phases into which the crystal would decompose, in its place", "elemental Se", "solid MoS₂ from the Materials Project"]}, "opposite_growth": {"chemical_potentials_from_elements_at_0_K_eV": {"Se": -1.13, "Mo": 0.0}, "in_equilibrium_with": ["the phases into which the crystal would decompose, in its place", "elemental Mo", "solid MoS₂ from the Materials Project"], "adds_to_formation_energy_eV": 3.4}, "unpaired_electrons": {"+1": 1, "0": 0, "-1": 1}, "capture_of_a_carrier": {"charge_before": -1, "captures": "hole", "zero_phonon_line_eV": 0.77, "relaxation_energy_eV": 0.04, "mean_phonon_energy_meV": null, "huang_rhys_factor": null, "classical_barrier_to_nonradiative_capture_eV": null, "emission_peak_if_radiative_eV": 0.73, "emission_width_at_300_K_eV": 0.1}}, "structure": {"cell": {"a": 3.205, "c": 12.595}, "sites": [["Mo", "1a", 0, 0, 0], ["Mo", "1b", "1/3", "2/3", 0.4899], ["Se", "1a", 0, 0, 0.6252], ["S", "1a", 0, 0, 0.3682], ["S", "1b", "1/3", "2/3", 0.1228], ["S", "1b", "1/3", "2/3", 0.8773]], "relaxed_in": "r²SCAN+rVV10", "starting_structure": "a calculated one from the Materials Project"}, "ground_state": {"method": "r²SCAN+rVV10", "program": "our DFT code", "energy_above_hull_meV_per_atom": 7, "magnetic_order": "none"}, "notes_on_the_results": {"notes": ["Aligned by the mean electrostatic potential, HSE06's valence-band top lies 0.26 eV below r²SCAN+rVV10's, and its conduction-band bottom 0.08 eV above r²SCAN+rVV10's, whose gap is 0.83 eV with the supercell's settings. Unless it is said below, a deep level stays put while those edges move, so its depth changes by that edge's shift.", "At a charge of +1, with one unpaired electron and 44% of the atoms' spin on two Mo, it has 3 S at 2.34 to 2.79 Å, 2 Se at 2.53 Å and 2 Mo at 2.70 Å, where Mo had 3 S at 2.40 Å and 3 Se at 2.52 Å, and lies 0.7 Å off the site. At a charge of 0, it has 3 S at 2.37 to 2.80 Å, 2 Se at 2.52 Å and 2 Mo at 2.70 Å, where Mo had 3 S at 2.40 Å and 3 Se at 2.52 Å, and lies 0.7 Å off the site. At a charge of −1, with one unpaired electron and 71% of the atoms' spin on two Mo, it has 2 S at 2.36 Å, 2 Se at 2.53 Å and 2 Mo at 2.72 Å, where Mo had 3 S at 2.40 Å and 3 Se at 2.52 Å, and lies 0.6 Å off the site.", "These energies put the crystal 7 meV per atom above its competing phases of other formulas, which is within the functional's error, so it is taken as level with them, which narrows the chemical potentials' range or fixes them.", "At a charge of −1 the defect can capture a hole from the valence-band top, which frees 0.77 eV. The atoms then move, by 1.5 amu^½ Å in mass-weighted distance, and give 0.04 eV to phonons, so the emission peaks at 0.73 eV. They relax too little within the cell for the phonons' energy to be told from noise, but by a classical estimate the band is 0.10 eV wide at half its height at 300 K. As it came, that energy is 32 meV, for a Huang–Rhys factor of 1.1, which is only for information. The two states' parabolas cross 3.7 eV up, which is the classical barrier to capture without light. Any error in HSE06's gap passes into these energies. With so little relaxation the barrier can't be told from noise either. In our tests in GaN, this method's emission peaks were 0.15 to 0.9 eV too low.", "At a charge of +2, where it isn't stable, the last carriers may be the band's own, which only so small a cell holds near the defect. The level (+1/0) lies inside r²SCAN's own valence band, and would leave the gap if it moved with that edge to HSE06's. The level (+1/0) lies so near the valence-band top that the charge +1 may not be stable. Only the nearest neighbours are listed, so longer bonds may be left out.", "The remaining notes are on the crystal's structure and ground state.", "An estimate puts this formula's other structure higher. It rests on a stored DFT result in our DFT code's r²SCAN, shifted by a fit to the scale of our DFT code's r²SCAN+rVV10. Only the shift depends on a structure that a learned potential relaxed.", "At its size, the gap in r²SCAN+rVV10 is typically 20 to 40% too narrow, by our tests, and can be under half the real one."]}, "run_times": {"this_property": ["Our DFT code, r²SCAN single point, 2 runs (6 atoms): 5 s (98 k-points) and 9 s (432 k-points) on 4 vCPUs (Intel Xeon).", "Our DFT code, r²SCAN single point with band energies, 3 runs (6 atoms, 225 k-points): from 6 s (bands at 4 k-points) to 17 s (bands at 179 k-points) on 4 vCPUs, summing to 31 s.", "Our DFT code, HSE06 single point with band energies (6 atoms, 225 k-points, bands at 2 k-points): 55 s on 16 vCPUs (AMD EPYC).", "Our DFT code, HSE06 single point (6 atoms, 225 k-points): 40 s on 16 vCPUs (AMD EPYC).", "Our DFT code, r²SCAN DFPT Γ-point phonons, permittivity and Born charges with their ground state (6 atoms, 225 k-points, 225-point k-mesh for the density and further k-points of its own for the field's response): 19 s on 16 vCPUs (AMD EPYC).", "pydefect, finite-size charge corrections, 17 runs: 2 to 3 s each on 4 vCPUs (AMD EPYC), summing to 41 s.", "Its runs, timed or not, include those on the perfect crystal, and any on an element, but not those behind its hull of competing phases."]}}